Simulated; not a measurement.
{"formula": "Y2Ge2O7", "space_group": "Fd-3m", "property": "core-level binding energy in X-ray photoemission", "of": {"line": "Ge 3d5/2"}, "method": {"name": "HSE06 without the valence electrons' spin–orbit coupling, with a core electron taken out of one atom in a supercell of 88 atoms, and the valence electrons relaxed (ΔSCF)", "program": "dft", "known_error": "In our tests without moments, this calculation in HSE06 put 15 measured lines of elements past Ti too low by 0.4 to 2.8 eV, so only differences between one element's crystals should be set against measurements."}, "notes": ["The hole leaves the supercell charged. The DFT code adds 0.50 eV for its periodic images, with the electrons' permittivity of 4.1 that it gives in r²SCAN.", "Counted from the valence band's top, an energy tells as much of that top as of the atom's charge, and a spectrum that is counted from the Fermi level would lie higher.", "The energies are the calculation's own, with no measured line to set their scale. In the supercell, the DFT code's search for a lower state of the electrons was off. Satellites, vibrations and surfaces are left out.", "The remaining notes are on the crystal's structure and ground state.", "The gap in r²SCAN is typically 20 to 30% too narrow, by our tests."], "values": {"binding_energy_from_the_valence_band_top_eV": 27.98, "counted_from": "the valence band's top"}, "structure": {"origin_choice": 2, "cell": {"a": 9.915}, "sites": [["Y", "16c", 0, 0, 0], ["Ge", "16d", 0.5, 0.5, 0.5], ["O", "8a", 0.125, 0.125, 0.125], ["O", "48f", 0.4236, 0.125, 0.125]], "relaxed_in": "r²SCAN", "starting_structure": "a calculated one from the Materials Project"}, "ground_state": {"method": "r²SCAN", "program": "dft", "energy_above_hull_meV_per_atom": 0, "magnetic_order": "none"}, "notes_on_the_results": {"notes": ["The same calculation in plain r²SCAN gives 29.59 eV. Part of that difference is the core's own, and alike in all of the element's crystals."]}, "run_times": {"this_property": ["HSE06 single point (22 atoms, 16 k-points): 10 s on 16 vCPUs (AMD EPYC).", "r²SCAN DFPT permittivity and Born charges with their ground state (22 atoms, 4×4×4 k-mesh, further k-points of its own for the field's response): 13 s on 16 vCPUs (AMD EPYC).", "pydefect, image-charge correction: 2 s on 4 vCPUs (AMD EPYC).", "HSE06 ΔSCF core-level binding energy from a ground state and a spin-polarised core-hole run (88 atoms, 4 k-points): 15 min on 16 vCPUs (AMD EPYC).", "r²SCAN single point (22 atoms, 16 k-points): 5 s on 4 vCPUs (AMD EPYC).", "r²SCAN ΔSCF core-level binding energy from a ground state and a spin-polarised core-hole run (88 atoms, 4 k-points): 56 s on 16 vCPUs (AMD EPYC).", "Together these used 4.4 vCPU-hours."]}}